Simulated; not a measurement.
{"formula": "ScPSe3S", "space_group": "P-1", "property": "point defect", "of": {"defect": "interstitial S"}, "method": {"name": "DD-RSH-CAM supercell at one k-point, with the atoms held where r²SCAN+rVV10 left them after a search in PBEsol, and corrected for its size", "program": "VASP 6.6.1, with our DFT code for the band gap and the permittivities, and pydefect 0.10.1 for the correction"}, "notes": ["Charges from +2 to −2 were calculated, in a supercell of 48 atoms whose images lie 10.5 Å apart. There, at one mean-value k-point, away from Γ, VASP relaxed 16 defect structures with PBEsol, and then, with r²SCAN+rVV10, the best at each charge that the defect held. A relaxation stops, often at its first step in the second functional, once it is predicted to gain under 4 meV more in the first or 8 meV in the second, and that gain is counted. One that runs out of steps may have up to 50 meV left. The size correction (after Kumagai and Oba) uses a static permittivity of 5.7 to 13.4 by axis.", "Only its likeliest places were calculated, so a lower one may have been missed. Only the nearest neighbours are listed, so longer bonds may be left out.", "The remaining notes are on the crystal's structure and ground state.", "The gap in r²SCAN+rVV10 is typically 20 to 30% too narrow, by our tests."], "caution": "Some of these results are doubtful; see the notes after them.", "structure": {"cell": {"a": 6.499, "b": 6.728, "c": 6.955, "alpha": 84.63, "beta": 89.45, "gamma": 78.54}, "sites": [["Sc", "2i", 0.2114, 0.1869, 0.0653], ["P", "2i", 0.3133, 0.7764, 0.8094], ["Se", "2i", 0.0642, 0.0531, 0.7401], ["Se", "2i", 0.119, 0.5439, 0.787], ["Se", "2i", 0.4127, 0.2636, 0.374], ["S", "2i", 0.4138, 0.7886, 0.0874]], "relaxed_in": "r²SCAN+rVV10", "starting_structure": "a calculated one from the Open Quantum Materials Database"}, "values": {"host_band_gap_eV": 2.35, "stable_charges": [2, 0], "transition_levels": [{"charges": "+2/0", "above_valence_band_eV": 0.53, "below_conduction_band_eV": 1.82}]}, "ground_state": {"method": "r²SCAN+rVV10", "program": "our DFT code", "energy_above_hull_meV_per_atom": 5, "magnetic_order": "none"}, "notes_on_the_results": {"notes": ["VASP then ran DD-RSH-CAM on five of the defect's structures and on the perfect cell, with the atoms held. Those are the states that were stable in r²SCAN or might become so, and the hybrid hasn't tested any other charge. The valence-band top is the perfect cell's highest level, moved by r²SCAN's step from its k-point to the true top, and the gap of 2.3 eV is DD-RSH-CAM's by our DFT code. DD-RSH-CAM's share of exact exchange falls from 100% at short range to 15% at long range, which is the inverse of the crystal's electronic permittivity, and is half way between at 0.4 Å.", "As the Fermi level rises through the gap, the defect's charge goes from +2 to 0. (+2/0) lies 0.53 eV above the valence-band top and 1.82 eV below the conduction-band bottom. It takes more than one electron at once (negative U), and there the charge +1 lies 0.14 eV higher. No negative state was found to be stable in the gap (though the crossing (0/−2) lies only 0.03 eV inside the conduction band).", "Counting from the valence-band top, the study from r²SCAN+rVV10's energies, in HSE06's gap of 2.0 eV, has (+2/0) at 0.40 eV; (0/−2) at 1.93 eV. That puts (+2/0) 1.60 eV and (0/−2) 0.07 eV below HSE06's conduction-band bottom. Not all of that study's levels are settled.", "At a charge of 0, it has 1 S at 2.04 Å and 1 P at 2.08 Å, and one Se atom has moved 0.8 Å away from it. At a charge of +2, it has 1 S at 2.07 Å and 1 Se at 2.49 Å.", "Not every starting structure settled in the search for a distortion that traps a hole at a charge of −2, so a lower state at a charge of −1 may have been missed."], "on_the_method": {"known_error": "This sort of defect wasn't checked systematically, but donors' levels deeper than 0.1 eV were 0.4 eV from measured ones on average, and anion vacancies' 0.2 eV."}}, "run_times": {"this_property": ["Our DFT code, r²SCAN DFPT permittivity and Born charges with their ground state (12 atoms, 60 k-points, further k-points of its own for the field's response): 49 s on 16 vCPUs (AMD EPYC).", "Our DFT code, RPA@r²SCAN dielectric matrix at one q-point with its ground state (12 atoms, 2 k-points, 1,238 empty bands, 150 eV screening cutoff): 60 s on 16 vCPUs (Intel Xeon).", "Our DFT code, DD-RSH-CAM single point (12 atoms, 60 k-points): 2.7 min on 32 vCPUs (Intel Xeon).", "Our DFT code, DD-RSH-CAM's screened stand-in single point with band energies (12 atoms, 60 k-points, bands at 2 k-points): 2.9 min on 32 vCPUs (Intel Xeon).", "Our DFT code, r²SCAN single point (12 atoms, 36 k-points): 13 s on 4 vCPUs (AMD EPYC).", "Our DFT code, r²SCAN single point (12 atoms, 144 k-points): 13 s on 16 vCPUs (AMD EPYC).", "Our DFT code, r²SCAN single point with band energies (12 atoms, 36 k-points, bands at 101 k-points): 11 s on 16 vCPUs (AMD EPYC).", "Our DFT code, r²SCAN single point with band energies (12 atoms, 36 k-points, bands at 22 k-points): 18 s on 4 vCPUs (AMD EPYC).", "Our DFT code, HSE06 single point with band energies (12 atoms, 60 k-points, bands at 2 k-points): 2.8 min on 32 vCPUs (Intel Xeon).", "Our DFT code, r²SCAN single point with band energies (12 atoms, 72 k-points, bands at 4 k-points): 15 s on 4 vCPUs (AMD EPYC).", "Our DFT code, r²SCAN DFPT Γ-point phonons, permittivity and Born charges with their ground state (12 atoms, 60 k-points, further k-points of its own for the field's response): 69 s on 16 vCPUs (AMD EPYC).", "pydefect, finite-size charge corrections, 19 runs: 2 to 3 s each on 4 vCPUs (AMD EPYC), summing to 43 s.", "Its runs, timed or not, include those on the perfect crystal, and the semilocal search for the defect's structures."]}}